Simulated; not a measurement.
{"formula": "TiSn9O20", "space_group": "C2/m", "property": "point defect", "of": {"defect": "interstitial H"}, "method": {"name": "r²SCAN supercell at one k-point, searched from several starting structures in PBEsol, corrected for its size, and set against HSE06's band edges", "program": "VASP 6.6.1, with our DFT code for the band edges and the permittivity, and pydefect 0.10.1 for the correction", "known_error": "This sort of defect wasn't checked systematically, but donors' levels deeper than 0.1 eV were 0.4 eV from measured ones on average, and anion vacancies' 0.6 eV; formation energies were 0.5 eV off for Schottky and Frenkel pairs, nearly all in halides, and a like calculation of neutral oxygen vacancies was 0.8 eV off."}, "notes": ["Charges from +1 to −1 were calculated, in a supercell of 90 atoms whose images lie 10.0 Å apart. There, at one mean-value k-point, away from Γ, VASP relaxed ten defect structures with PBEsol, and then, with r²SCAN, the best at each charge that the defect held. A relaxation stops, often at its first step in the second functional, once it is predicted to gain under 4 meV more in the first or 8 meV in the second, and that gain is counted. One that runs out of steps may have up to 50 meV left. The size correction (after Kumagai and Oba) uses a static permittivity of 12.7 to 17.0 by axis.", "But for a few atoms, the crystal's cell is nearly 5 copies of a smaller one. The smaller cell's bands and phonon branches are folded into this one's zone, so a gap may be direct, or a state or mode lie at Γ, only by that folding.", "Only its likeliest places were calculated, so a lower one may have been missed. Only the nearest neighbours are listed, so longer bonds may be left out. In such a compound of Ti, HSE06's gap may be too wide as well as too narrow, and the levels' depths err with it. The edges' error also passes into the formation energies of charged states, and of those with a shallow or localised carrier.", "The remaining notes are on the crystal's structure and ground state.", "The gap in r²SCAN is typically 20 to 30% too narrow, by our tests."], "values": {"host_band_gap_eV": 3.27, "stable_charges": [1, 0], "further_charges_may_be_stable": true, "transition_levels": [{"charges": "+1/0", "above_valence_band_eV": 2.83, "below_conduction_band_eV": 0.44, "kind": "electron localised at the defect"}], "formation_energy_with_fermi_level_at_valence_band_top_eV": {"+1": -2.06, "0": 0.77}, "formation_energy_with_fermi_level_in_mid_gap_eV": -0.42, "growth_for_these_energies": {"favours_the_defect": "most", "chemical_potentials_from_elements_at_0_K_eV": {"H": -0.71}, "in_equilibrium_with": ["H₂ gas at 1000 K and 1 bar"]}, "unpaired_electrons": {"+1": 0, "0": 1}, "capture_of_a_carrier": {"charge_before": 0, "captures": "hole", "zero_phonon_line_eV": 2.83, "relaxation_energy_eV": 0.77, "mean_phonon_energy_meV": 76, "huang_rhys_factor": 10.0, "classical_barrier_to_nonradiative_capture_eV": 1.39, "emission_peak_if_radiative_eV": 2.06, "emission_width_at_300_K_eV": 0.6}}, "structure": {"cell": {"a": 14.379, "b": 6.705, "c": 7.425, "beta": 92.48}, "sites": [["Ti", "2a", 0, 0, 0], ["Sn", "2c", 0, 0, 0.5], ["Sn", "4i", 0.1976, 0, 0.1988], ["Sn", "4i", 0.1994, 0, 0.7015], ["Sn", "4i", 0.3992, 0, 0.4013], ["Sn", "4i", 0.4012, 0, 0.9022], ["O", "4g", 0, 0.2987, 0], ["O", "4i", 0.0565, 0, 0.2469], ["O", "4i", 0.1329, 0, 0.9428], ["O", "4i", 0.2599, 0, 0.4554], ["O", "4i", 0.338, 0, 0.1451], ["O", "4i", 0.4618, 0, 0.6567], ["O", "8j", 0.1009, 0.1946, 0.5952], ["O", "8j", 0.1999, 0.3056, 0.1976]], "relaxed_in": "r²SCAN", "starting_structure": "a calculated one from the Materials Project"}, "ground_state": {"method": "r²SCAN", "program": "our DFT code", "energy_above_hull_meV_per_atom": 11, "magnetic_order": "none"}, "notes_on_the_results": {"notes": ["Aligned by the mean electrostatic potential, HSE06's valence-band top lies 0.87 eV below r²SCAN's, and its conduction-band bottom 0.17 eV above r²SCAN's, whose gap is 2.23 eV with the supercell's settings. These values leave out spin–orbit coupling, which hardly changes the ground state's gap. Unless it is said below, a deep level stays put while those edges move, so its depth changes by that edge's shift.", "At the level (+1/0) the electron is localised on a single Ti (one with 6 O neighbours). Its energy is taken from the orbital that it fills, in the distorted cell with that orbital empty, since r²SCAN would spread it out, and moves with the conduction-band bottom from r²SCAN to HSE06. It isn't known whether the defect can turn negative, since no starting structure put a second electron into the first one's distortion.", "At a charge of +1, it has 1 O at 0.99 Å. At a charge of 0 the defect has the localised electron. 89% of its orbital is on one Ti. The Ti's 6 bonds to O, of 1.85 to 2.24 Å, change by between −0.02 and +0.12 Å.", "At a charge of 0 the defect can capture a hole from the valence-band top, which frees 2.83 eV. The atoms then move, by 1.6 amu^½ Å in mass-weighted distance, and give 0.77 eV to phonons, so the emission peaks at 2.06 eV. Of that relaxation, 0.30 eV is the correction for the cell's size, mostly for the ions' polarisation beyond it. The motion and its forces are only those within the cell. By the forces that set off that motion, the phonons' mean energy is 76 meV, and so the Huang–Rhys factor is 10. That makes the band 0.57 eV wide at half its height in the cold, and 0.60 eV at 300 K. The two states' parabolas cross 1.4 eV up, which is the classical barrier to capture without light. Any error in HSE06's gap passes into these energies. Stiff modes rule the phonons' mean energy, so the Huang–Rhys factor is a lower bound. The hole is taken from its band's edge, though by this method it first traps itself in this crystal, by 0.32 eV, which would lower the zero-phonon line by as much. In our tests in GaN, this method's emission peaks were 0.15 to 0.9 eV too low.", "H₂ is taken as no richer than at 1000 K and 1 bar, and all else is at 0 K. Steam and hydrogen's other gaseous compounds are counted only as solids at 0 K, so in a crystal that hydrogen reduces easily the true formation energy is higher. With the Fermi level less than 2.06 eV above the valence-band top its energy is below zero, so it would form until it had pushed the Fermi level back."]}, "run_times": {"this_property": ["Our DFT code, r²SCAN single point (30 atoms, 36 k-points): 18 s on 4 vCPUs (Intel Xeon).", "Our DFT code, HSE06 single point (30 atoms, 36 k-points): 89 s on 16 vCPUs (AMD EPYC).", "Our DFT code, r²SCAN single point with band energies (30 atoms, 50 k-points, bands at 4 k-points): 29 s on 4 vCPUs (Intel Xeon Platinum 8488C).", "Our DFT code, r²SCAN DFPT Γ-point phonons, permittivity and Born charges with their ground state (30 atoms, 48 k-points, further k-points of its own for the field's response): 3.4 min on 16 vCPUs (AMD EPYC).", "pydefect, finite-size charge corrections, 16 runs: 2 to 5 s each on 4 vCPUs, summing to 47 s.", "Its runs, timed or not, include those on the perfect crystal, and any on an element, but not those behind its hull of competing phases."]}}